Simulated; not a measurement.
{"formula": "NiAlS2", "space_group": "I2_12_12_1", "property": "band gap and magnetic moments under pressure", "method": {"name": "r²SCAN, from cells of slightly less and more volume with the shape and atoms relaxed, at 0 K", "program": "dft", "known_error": "In our tests of r²SCAN on nine mostly stiff crystals without moments, the gap's dE/d ln V was on average 1.0 eV from the measured one and its dE/dP 7 meV per GPa, though a soft crystal's error per GPa can be many times that, and those tests say nothing of a magnet's slopes."}, "notes": ["The remaining notes are on the crystal's structure and ground state.", "r²SCAN's large moments can open a gap in a chalcogenide or pnictide of Fe, Co or Ni that is really a metal, as FeSe is, though a real gap may also be over twice as wide.", "r²SCAN can choose the wrong magnetic order, or give one to a crystal that really has none."], "caution": "Some of these results are doubtful; see the notes after them.", "values": {"gap_slope_with_pressure_meV_per_GPa": -16.8, "gap_slope_with_log_volume_eV": 1.53, "least_direct_gap_slope_with_log_volume_eV": 0.0, "log_moment_slope_with_log_volume": 0.27, "hydrostatic_bulk_modulus_GPa": 90.9}, "structure": {"cell": {"a": 5.114, "b": 5.395, "c": 10.299}, "sites": [["Ni", "4c", 0, 0.25, 0.112], ["Al", "4c", 0, 0.25, 0.6289], ["S", "4a", 0.7606, 0, 0.25], ["S", "4b", 0.25, 0.9901, 0]], "relaxed_in": "r²SCAN", "starting_structure": "a calculated one from the Alexandria database"}, "ground_state": {"method": "r²SCAN", "program": "dft", "energy_above_hull_meV_per_atom": 52, "band_gap_eV": 0.19, "magnetic_order": "ferromagnetic"}, "notes_on_the_results": {"notes": ["With 1% less and more volume (steps of 0.01 in ln V), and the shape and atoms relaxed, in the same magnetic order, the pressure changes by +0.93 and −0.89 GPa, which is a bulk modulus of 90.9 GPa. Each 1% of volume changes a by 0.43%, b by 0.25% and c by 0.32%.", "The r²SCAN gap changes by −16 meV when squeezed and by +15 meV when stretched, so dE/d ln V is 1.53 eV and dE/dP is −16.8 meV per GPa.", "The least direct gap changes by 0 meV when squeezed and by 0 meV when stretched, so its dE/d ln V is 0.00 eV and its dE/dP is 0.0 meV per GPa.", "The integral of the spin density's size, which is 0.29 μB per atom, changes by −0.28% when squeezed and by +0.27% when stretched, so d ln m/d ln V is 0.27. The net moment doesn't change.", "A slope of under 1 eV in the volume is within the method's error, so even its sign is unsure.", "The remaining notes are on the crystal's structure and ground state.", "The crystal's relaxation began in space group I-42d with 8 atoms in the primitive cell, and didn't keep that symmetry."]}, "run_times": {"this_property": ["r²SCAN relaxation in a fixed cell, 7 runs (16 atoms, 144 k-points, spin-polarised): from 22 s (1 step) to 99 s (4 steps) on 16 vCPUs (Intel Xeon), summing to 7.1 min.", "r²SCAN single point, 3 runs (8 atoms, 256 k-points, spin-polarised): 15 to 18 s each on 4 vCPUs (AMD EPYC), summing to 49 s.", "r²SCAN single point with band energies, 3 runs (8 atoms, 256 k-points, spin-polarised): from 22 s (bands at 261 k-points) to 31 s (bands at 242 k-points) on 16 vCPUs (Intel Xeon), summing to 80 s.", "Together these used 2.3 vCPU-hours."]}}